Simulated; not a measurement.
{"material": "TiAl(101) on BaO(110) (rock salt structure)", "family": "metal films on ceramics with which they would react", "design": {"metal": "TiAl(101)", "substrate": "BaO(110)"}, "interface": "TiAl(101) on BaO(110) (rock salt structure)", "metal_structure": "L1₀", "model": "A clean film on a clean face, at 0 K. It is strained to a common cell with at least six of its atoms to a layer, and never to a smaller one or a multiple of that, even where the two lattices match, so it usually meets the face at many different sites. The work of adhesion is the work to part them, or twice the metal's surface energy if that is less. The contact angle follows from it by the Young–Dupré equation.", "method": "r²SCAN+rVV10 with PAW at 450 eV, in the DFT code. The learned potential PET-MAD searched for the face's reconstruction and the film's placing, and DFT relaxed the lowest that it found, with the ceramic's lower half held and the film's outer layers rigid. There is no dipole correction. Each material's crystal and surface energy, and an insulator's band edges, were calculated once beforehand, and aren't among this design's timed runs.", "check_against_measurements": {"summary": "This method failed its check. On 45 pairs that would react, changes in the work of adhesion were 1.3 J/m² from those of liquid drops, mostly read at second hand, where 0.45 was allowed and predicting none gives 0.94. Under half of the large changes had the right sign. The drops' works were divided by 0.78, for temperature. A real drop lies on the products of its reaction, while this film lies on the unreacted crystal. The angle was not scored, and the height and any barrier are unchecked.", "properties": {}}, "warnings": ["A barrier below about 1 eV may be no barrier at all, since r²SCAN's Fermi level stops near its own conduction edge, which lies up to 0.8 eV below HSE06's.", "The film is perfectly ordered, and none of its elements is let gather at a face. Its contact angle is only formal."], "work_of_adhesion_J_per_m2": 1.76, "work_to_part_J_per_m2": 1.76, "work_to_part_before_sides_relax_J_per_m2": 3.13, "work_to_part_by_PET_MAD_J_per_m2": 1.43, "given_back_as_sides_relax_J_per_m2": {"film": 0.82, "ceramic": 0.55}, "contact_angle_degrees": 98, "metal_surface_energy_J_per_m2": 2.05, "ceramic_surface_energy_mean_of_both_faces_J_per_m2": 1.03, "first_layer_above_highest_ceramic_atom_angstrom": 2.3, "first_layer_to_nearest_ceramic_atom": {"Al–Ba": {"least_angstrom": 3.15, "mean_angstrom": 3.4, "film_atoms": 8, "film_atoms_near_the_least": 6, "near_means_within_angstrom": 0.35}, "Al–O": {"least_angstrom": 1.85, "mean_angstrom": 3.37, "film_atoms": 8, "film_atoms_near_the_least": 1, "near_means_within_angstrom": 0.35}, "Ti–Ba": {"least_angstrom": 3.01, "mean_angstrom": 3.3, "film_atoms": 8, "film_atoms_near_the_least": 4, "near_means_within_angstrom": 0.35}, "Ti–O": {"least_angstrom": 1.82, "mean_angstrom": 2.86, "film_atoms": 8, "film_atoms_near_the_least": 4, "near_means_within_angstrom": 0.35}}, "in_the_top_angstrom_of_a_cell_of_the_bare_face": "1 Ba and 1 O", "area_angstrom2": 107.6, "film_principal_strains": [-0.0113, -0.0168], "angle_as_laid_between_film_shortest_in_plane_bond_and_face_shortest_repeat_degrees": 90.0, "k_mesh": [5, 2, 1], "electron_barrier_with_HSE06_edges_eV": 0.08, "ceramic_HSE06_gap_on_its_mesh_eV": 3.27, "barrier_range_over_the_middle_atoms_eV": 0.72, "barrier_definition": "The bulk's HSE06 conduction edge, lined up on the electrostatic potential at the slab's middle atoms, less the slab's r²SCAN+rVV10 Fermi level. The range is the span of those atoms' line-ups. That span is between single sites of a thin, relaxed slab, and isn't the mean's error. In 173 test designs the innermost atoms alone moved the mean by at most about 0.25 eV.", "bulk_HSE06_and_r2SCAN_edges_seconds_on_16_CPUs": 16, "crystals": ["TiAl is indexed in P4/mmm, with a = 2.806 Å, c = 4.057 Å, as DFT relaxed it. It started from the Materials Project's entry mp-1953, which PET-MAD relaxed first."], "structure_relaxed_by_PET_MAD": {"cell_angstrom": [[0.0, 5.518, 0.0], [-19.508, 0.0, 0.0], [0.0, 0.0, 28.443]], "elements": ["Ba", "Ba", "Ba", "Ba", "Ba", "O", "O", "O", "O", "O", "Ba", "Ba", "Ba", "Ba", "Ba", "O", "O", "O", "O", "O", "Ba", "Ba", "Ba", "Ba", "Ba", "O", "O", "O", "O", "O", "Ba", "Ba", "Ba", "Ba", "Ba", "O", "O", "O", "O", "O", "Ba", "Ba", "Ba", "Ba", "Ba", "O", "O", "O", "O", "O", "Ti", "Ti", "Ti", "Ti", "Ti", "Ti", "Ti", "Ti", "Al", "Al", "Al", "Al", "Al", "Al", "Al", "Al", "Ti", "Ti", "Ti", "Ti", "Ti", "Ti", "Ti", "Ti", "Al", "Al", "Al", "Al", "Al", "Al", "Al", "Al", "Ti", "Ti", "Ti", "Ti", "Ti", "Ti", "Ti", "Ti", "Al", "Al", "Al", "Al", "Al", "Al", "Al", "Al", "Ti", "Ti", "Ti", "Ti", "Ti", "Ti", "Ti", "Ti", "Al", "Al", "Al", "Al", "Al", "Al", "Al", "Al"], "positions_angstrom": [[-13.657, 2.82, 5.5], [-9.756, 2.82, 5.5], [-5.854, 2.82, 5.5], [-1.952, 2.82, 5.5], [-17.559, 2.82, 5.5], [-13.657, 5.201, 5.7], [-9.756, 5.201, 5.7], [-5.854, 5.201, 5.7], [-1.952, 5.201, 5.7], [-17.559, 5.201, 5.7], [-15.608, 0.008, 7.325], [-11.706, 0.008, 7.325], [-7.805, 0.008, 7.325], [-3.903, 0.008, 7.325], [-0.001, 0.008, 7.325], [-15.608, 2.745, 7.235], [-11.707, 2.745, 7.235], [-7.805, 2.745, 7.235], [-3.903, 2.745, 7.235], [-0.002, 2.745, 7.235], [-13.656, 2.759, 9.32], [-9.754, 2.759, 9.32], [-5.852, 2.759, 9.32], [-1.951, 2.759, 9.32], [-17.557, 2.759, 9.32], [-13.656, 0.0, 9.32], [-9.754, 0.0, 9.32], [-5.852, 0.0, 9.32], [-1.951, 0.0, 9.32], [-17.557, 0.0, 9.32], [-15.62, -0.058, 11.142], [-11.706, -0.059, 11.362], [-7.793, -0.067, 11.148], [-3.85, 0.129, 11.177], [-0.051, 0.142, 11.187], [-15.646, 2.69, 11.273], [-11.706, 2.703, 11.309], [-7.759, 2.683, 11.274], [-3.941, 2.831, 11.145], [0.035, 2.84, 11.154], [-13.73, 2.632, 13.149], [-9.675, 2.628, 13.132], [-5.738, 2.6, 13.108], [-1.96, 3.31, 12.905], [-17.664, 2.64, 13.125], [-13.99, 5.372, 13.358], [-9.482, 5.368, 13.347], [-5.031, 5.121, 13.474], [-1.963, 6.245, 13.149], [-18.412, 5.172, 13.491], [-18.881, 5.25, 15.237], [-14.178, 5.347, 15.189], [-9.372, 5.343, 15.19], [-24.127, 5.204, 15.238], [-19.16, 7.998, 16.139], [-14.211, 8.076, 16.193], [-9.357, 8.072, 16.183], [-23.89, 7.933, 16.154], [-16.572, 6.699, 16.021], [-11.754, 6.714, 15.941], [-6.931, 6.675, 16.008], [-21.518, 6.469, 14.993], [-16.55, 3.904, 16.035], [-11.752, 3.941, 15.949], [-6.962, 3.895, 16.028], [-21.543, 3.886, 16.001], [-15.685, 5.303, 18.285], [-10.814, 5.311, 18.251], [-5.942, 5.308, 18.268], [-20.586, 5.326, 18.197], [-15.737, 8.06, 18.378], [-10.888, 8.069, 18.344], [-6.011, 8.062, 18.332], [-20.642, 8.082, 18.341], [-18.174, 6.656, 18.28], [-13.283, 6.655, 18.293], [-8.42, 6.661, 18.305], [-23.053, 6.645, 18.328], [-18.174, 3.946, 18.263], [-13.283, 3.961, 18.298], [-8.422, 3.952, 18.313], [-23.06, 3.937, 18.282], [-17.317, 5.307, 20.635], [-12.44, 5.307, 20.635], [-7.563, 5.307, 20.635], [-22.194, 5.307, 20.635], [-17.317, 8.066, 20.635], [-12.44, 8.066, 20.635], [-7.563, 8.066, 20.635], [-22.194, 8.066, 20.635], [-19.756, 6.686, 20.635], [-14.879, 6.686, 20.635], [-10.002, 6.686, 20.635], [-24.633, 6.686, 20.635], [-19.756, 3.927, 20.635], [-14.879, 3.927, 20.635], [-10.002, 3.927, 20.635], [-24.633, 3.927, 20.635], [-18.896, 5.307, 22.943], [-14.019, 5.307, 22.943], [-9.142, 5.307, 22.943], [-23.773, 5.307, 22.943], [-18.896, 8.066, 22.943], [-14.019, 8.066, 22.943], [-9.142, 8.066, 22.943], [-23.773, 8.066, 22.943], [-16.457, 6.686, 22.943], [-11.58, 6.686, 22.943], [-6.703, 6.686, 22.943], [-21.334, 6.686, 22.943], [-16.457, 3.927, 22.943], [-11.58, 3.927, 22.943], [-6.703, 3.927, 22.943], [-21.334, 3.927, 22.943]]}, "structure_relaxed_by_DFT": {"cell_angstrom": [[0.0, 5.518, 0.0], [-19.508, 0.0, 0.0], [0.0, 0.0, 28.443]], "elements": ["Ba", "Ba", "Ba", "Ba", "Ba", "O", "O", "O", "O", "O", "Ba", "Ba", "Ba", "Ba", "Ba", "O", "O", "O", "O", "O", "Ba", "Ba", "Ba", "Ba", "Ba", "O", "O", "O", "O", "O", "Ba", "Ba", "Ba", "Ba", "Ba", "O", "O", "O", "O", "O", "Ba", "Ba", "Ba", "Ba", "Ba", "O", "O", "O", "O", "O", "Ti", "Ti", "Ti", "Ti", "Ti", "Ti", "Ti", "Ti", "Al", "Al", "Al", "Al", "Al", "Al", "Al", "Al", "Ti", "Ti", "Ti", "Ti", "Ti", "Ti", "Ti", "Ti", "Al", "Al", "Al", "Al", "Al", "Al", "Al", "Al", "Ti", "Ti", "Ti", "Ti", "Ti", "Ti", "Ti", "Ti", "Al", "Al", "Al", "Al", "Al", "Al", "Al", "Al", "Ti", "Ti", "Ti", "Ti", "Ti", "Ti", "Ti", "Ti", "Al", "Al", "Al", "Al", "Al", "Al", "Al", "Al"], "positions_angstrom": [[-13.657, 2.82, 5.5], [-9.756, 2.82, 5.5], [-5.854, 2.82, 5.5], [-1.952, 2.82, 5.5], [-17.559, 2.82, 5.5], [-13.657, 5.201, 5.7], [-9.756, 5.201, 5.7], [-5.854, 5.201, 5.7], [-1.952, 5.201, 5.7], [-17.559, 5.201, 5.7], [-15.608, 0.008, 7.325], [-11.706, 0.008, 7.325], [-7.805, 0.008, 7.325], [-3.903, 0.008, 7.325], [-0.001, 0.008, 7.325], [-15.608, 2.745, 7.235], [-11.707, 2.745, 7.235], [-7.805, 2.745, 7.235], [-3.903, 2.745, 7.235], [-0.002, 2.745, 7.235], [-13.656, 2.759, 9.32], [-9.754, 2.759, 9.32], [-5.852, 2.759, 9.32], [-1.951, 2.759, 9.32], [-17.557, 2.759, 9.32], [-13.656, 0.0, 9.32], [-9.754, 0.0, 9.32], [-5.852, 0.0, 9.32], [-1.951, 0.0, 9.32], [-17.557, 0.0, 9.32], [-15.614, -0.068, 11.203], [-11.707, -0.066, 11.394], [-7.783, -0.073, 11.219], [-3.86, 0.133, 11.171], [-0.034, 0.139, 11.153], [-15.653, 2.688, 11.258], [-11.696, 2.73, 11.254], [-7.732, 2.688, 11.26], [-3.916, 2.854, 11.105], [0.036, 2.837, 11.09], [-13.692, 2.627, 13.138], [-9.683, 2.622, 13.114], [-5.692, 2.578, 13.113], [-1.911, 3.344, 12.851], [-17.685, 2.591, 13.125], [-13.959, 5.37, 13.272], [-9.506, 5.363, 13.272], [-5.042, 5.159, 13.418], [-1.957, 6.285, 13.083], [-18.46, 5.114, 13.425], [-18.845, 5.226, 15.2], [-14.14, 5.343, 15.101], [-9.385, 5.335, 15.109], [-24.137, 5.211, 15.189], [-19.115, 7.984, 16.101], [-14.174, 8.072, 16.109], [-9.331, 8.07, 16.113], [-23.914, 7.952, 16.096], [-16.528, 6.687, 15.976], [-11.725, 6.708, 15.911], [-6.917, 6.662, 15.973], [-21.502, 6.466, 14.92], [-16.514, 3.895, 15.99], [-11.725, 3.94, 15.917], [-6.926, 3.897, 15.988], [-21.512, 3.86, 15.953], [-15.675, 5.301, 18.274], [-10.807, 5.311, 18.247], [-5.933, 5.306, 18.259], [-20.566, 5.34, 18.174], [-15.733, 8.059, 18.328], [-10.886, 8.07, 18.309], [-6.017, 8.059, 18.299], [-20.629, 8.095, 18.314], [-18.155, 6.653, 18.238], [-13.275, 6.657, 18.238], [-8.414, 6.659, 18.254], [-23.033, 6.652, 18.255], [-18.158, 3.952, 18.208], [-13.274, 3.957, 18.242], [-8.414, 3.952, 18.259], [-23.048, 3.944, 18.221], [-17.335, 5.306, 20.583], [-12.458, 5.306, 20.583], [-7.581, 5.306, 20.583], [-22.212, 5.306, 20.583], [-17.335, 8.065, 20.583], [-12.458, 8.065, 20.583], [-7.581, 8.065, 20.583], [-22.212, 8.065, 20.583], [-19.774, 6.685, 20.583], [-14.896, 6.685, 20.583], [-10.02, 6.685, 20.583], [-24.651, 6.685, 20.583], [-19.774, 3.926, 20.583], [-14.896, 3.926, 20.583], [-10.02, 3.926, 20.583], [-24.651, 3.926, 20.583], [-18.913, 5.306, 22.891], [-14.036, 5.306, 22.891], [-9.159, 5.306, 22.891], [-23.79, 5.306, 22.891], [-18.913, 8.065, 22.891], [-14.036, 8.065, 22.891], [-9.159, 8.065, 22.891], [-23.79, 8.065, 22.891], [-16.475, 6.685, 22.891], [-11.598, 6.685, 22.891], [-6.721, 6.685, 22.891], [-21.352, 6.685, 22.891], [-16.475, 3.926, 22.891], [-11.598, 3.926, 22.891], [-6.721, 3.926, 22.891], [-21.352, 3.926, 22.891]]}, "notes_on_the_results": {"warnings": ["The ceramic's top, from which the height is taken, is at its highest O, and 0.28 Å above the bare face's. Of the atoms in its outer 1 Å, 5 of 5 O have risen by 0.14 to 0.49 Å and 1 of 5 Ba has sunk by 0.27 Å. The rest have kept their heights within 0.1 Å.", "By PET-MAD's energies of known phases, these two would react, by 0.04 eV an atom. This is their contact before any new phase has grown."]}, "run_times": ["search of a film's placings with PET-MAD (114 atoms): 137 s on 16 vCPUs (AMD EPYC).", "r²SCAN+rVV10 relaxation of a slab, 5 runs (50 to 114 atoms): 28 to 726 s each on 16 vCPUs (AMD EPYC, Intel Xeon).", "r²SCAN+rVV10 levels of a slab (114 atoms): 100 s on 16 vCPUs (Intel Xeon)."]}